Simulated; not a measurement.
{"formula": "Ba5Sn3", "space_group": "I4/mcm", "property": "surface energy and work function", "of": {"face": "(0 0 1)", "terminations": ["Sn, with 2 Ba at 1.87 Å beneath it as cut", "2 Ba, with BaSn2 at 2.42 Å beneath it as cut"]}, "method": {"name": "r²SCAN on a slab", "program": "dft", "known_error": "In our r²SCAN tests, work functions were 0.2 eV too low on average and up to 0.7 (37 faces of 16 crystals), and five elements' mean surface energies within 21% of measurement; compounds' are untested."}, "notes": ["The surface stress is rough: in our test on one face of a metal, it went from 0.8 to 1.9 N/m with the mesh and the thickness.", "The cut breaks 12.2 Ba–Sn (3.82 to 4.29 Å) and 4.9 Ba–Ba (4.14 Å) bonds per nm², for the two new faces together.", "The slab's two sides differ, so its energy and stress are their means, and any pair of numbers is in the order of the terminations.", "The slab is bare and stoichiometric. A learned potential (PET-OMat) chose its cut and starting positions, from which r²SCAN relaxed it, with its middle held. A reconstruction may have been missed, and no other thickness was tried.", "The values leave out spin–orbit coupling."], "structure": {"cell": {"a": 9.07, "c": 17.177}, "sites": [["Ba", "4c", 0, 0, 0], ["Ba", "16l", 0.1806, 0.6806, 0.1412], ["Sn", "4a", 0, 0, 0.25], ["Sn", "8h", 0.3857, 0.8857, 0]], "relaxed_in": "r²SCAN", "starting_structure": "a calculated one from the Materials Project", "slab": {"atoms": 32, "thickness_A": 17.2, "surface_cell": {"a": 9.07, "b": 9.07, "gamma": 90.0}}}, "values": {"mean_surface_energy_J_per_m2": 0.62, "work_function_eV": [3.83, 2.55], "mean_tensile_surface_stress_averaged_over_directions_N_per_m": -0.3, "outer_atoms_move_out_from_slab_middle_A": [{"Sn": -0.81}, {"Ba": -0.04}]}, "ground_state": {"method": "r²SCAN", "program": "dft", "energy_above_hull_meV_per_atom": 16, "magnetic_order": "none"}, "notes_on_the_results": {"notes": ["Another cut of this face gives 0.53 J/m²."]}, "run_times": {"this_property": ["The learned potential PET-OMat, first guess at the structure, which DFT may not use (16 atoms): 7 s on 4 vCPUs (AMD EPYC).", "The learned potential PET-OMat, screening and relaxations of candidate slabs, 3 runs (at most 112 atoms): from 41 s (1 face) to 7.1 min (14 faces) on 16 vCPUs, summing to 8.8 min.", "r²SCAN relaxation in a fixed cell, 6 runs (cell with vacuum): from 36 s (32 atoms, 16 k-points, 4 steps) to 3.5 min (64 atoms, 12 k-points, 5 steps) on 16 vCPUs (AMD EPYC), summing to 9.5 min.", "r²SCAN single point, 10 runs: from 33 s (32 atoms, 36 k-points, cell with vacuum) to 4.0 min (64 atoms, 24 k-points, cell with vacuum) on 16 vCPUs (AMD EPYC), summing to 15 min.", "r²SCAN single point with band energies (32 atoms, 30 k-points, bands at 12 k-points, cell with vacuum): 2.1 min on 16 vCPUs (AMD EPYC).", "Together these used 9.5 vCPU-hours.", "These runs were for 6 cuts of its faces together."]}}